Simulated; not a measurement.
{"material": "amorphous La₀.₅Sc₀.₅O₀.₉₁N₀.₃₉ on GaN", "family": "amorphous insulators on GaN and silicon carbide", "design": {"channel": "GaN", "host": "La", "guest": "Sc", "share": 0.5, "nitrogen": 0.3}, "what": "one periodic stack of amorphous La₀.₅Sc₀.₅O₀.₉₁N₀.₃₉ and GaN(0001), with two interfaces", "formula": "Ga120La23Sc23H18N140O48", "method": "Quenched from the melt with the learned potential PET-MAD, and partly relaxed in r²SCAN with the channel's inner planes held. The barriers use this stack's line-up, HSE06 edges for the channel, and dielectric-dependent PBE0 edges for the vibrating glass. The channel is two mirrored halves, whose backs are capped with hydrogen and face each other across a gap.", "check_against_measurements": {"summary": "Barriers for holes were compared with 18 photoemission values from three groups, mostly of simple oxides on GaN. A change of insulator within one group's values was 0.63 eV off, against 1.03 eV for predicting no change, but among the metal oxides alone it was hardly better than predicting no change. Barriers for electrons failed the same check (1.6 eV off, no better than no change), and oxynitrides, the interface's own dipole and the other properties are unchecked.", "properties": {"barrier for holes": {"bar": "missed, with an error in a change of 0.63 eV, where 0.5 was allowed and predicting no change gives 1.03", "least_change_taken_as_resolved": "0.65 eV"}}, "failed": {"barrier for electrons": "an error in a change of 1.63 eV, against a bar of 0.50 and 1.60 for predicting no change"}}, "known_limit": "Against 12 measured cases on GaN and SiC, ten of this method's conduction edges were within about 0.8 eV, as often high as low. MgO's was about 3 eV too low, and that of an oxide of Al and Ti 1.5 eV too high. So a change in the barrier for electrons between insulators was no better than predicting none.", "caveats": ["By our own rule, a cell is partly crystallised if its cations' strongest Bragg peak is over half a perfect crystal's. Glassy ones have 0.15 to 0.4 of it, and some lie between.", "The hybrid's gaps of these glasses can miss those of real films by about 2 eV either way. Silica's is 9.9 eV against a measured 8.9 (Afanas'ev and Stesmans, 2000), and MgO's barriers on GaN are 2.3 eV for holes and 0.1 for electrons, against a measured 1.2 and 2.8 (Supardan and colleagues, 2019)."], "against_photoemission": "This very pair wasn't compared. In the check's La₂O₃ on GaN, the barrier for holes is 0.97 eV below one group's measured value. Nitrogen moves the valence edge, and this design may miss by another amount.", "quench_ps": 13.8, "partly_crystallised": false, "strongest_bragg_peak_of_the_cations": 0.334, "barriers_ev": {"electrons": 0.88, "holes": -0.429}, "r2scan_gap_at_one_k_point_ev": 1.52, "largest_force_left_ev_angstrom": 0.065, "structure_from_learned_potential": {"lattice_angstrom": [[9.567, 5.524, 0.0], [-9.567, 5.524, 0.0], [0.0, 0.0, 48.406]], "sites_fractional": [["Ga", 0.9865, 0.5141, 0.5814], ["Ga", 0.1703, 0.858, 0.5798], ["Ga", 0.0205, 0.0004, 0.578], ["Ga", 0.1654, 0.3431, 0.5811], ["Ga", 0.3393, 0.6916, 0.581], ["Ga", 0.3103, 0.1588, 0.5773], ["Ga", 0.498, 0.5193, 0.5863], ["Ga", 0.677, 0.8326, 0.5732], ["Ga", 0.4909, 0.9853, 0.579], ["Ga", 0.6547, 0.3256, 0.5814], ["Ga", 0.8483, 0.658, 0.5783], ["Ga", 0.8305, 0.1688, 0.5849], ["N", 0.1652, 0.6779, 0.5685], ["N", 0.34, 0.0088, 0.5639], ["N", 0.1608, 0.1791, 0.5636], ["N", 0.3328, 0.5148, 0.569], ["N", 0.5114, 0.8336, 0.5641], ["N", 0.4878, 0.3368, 0.571], ["N", 0.6756, 0.6633, 0.5678], ["N", 0.8449, 0.0046, 0.5691], ["N", 0.6604, 0.159, 0.5684], ["N", 0.816, 0.4825, 0.5639], ["N", 0.9971, 0.8297, 0.5634], ["N", 0.9952, 0.3431, 0.5698], ["Ga", 0.1661, 0.6676, 0.5269], ["Ga", 0.3342, 0.0008, 0.5247], ["Ga", 0.1663, 0.1688, 0.5245], ["Ga", 0.3336, 0.5018, 0.5276], ["Ga", 0.4998, 0.8331, 0.5243], ["Ga", 0.4989, 0.3344, 0.5277], ["Ga", 0.6675, 0.6635, 0.526], ["Ga", 0.837, 0.0033, 0.5262], ["Ga", 0.6663, 0.1662, 0.5273], ["Ga", 0.8315, 0.4971, 0.5249], ["Ga", 0.9996, 0.8326, 0.5244], ["Ga", 0.9993, 0.3349, 0.5278], ["N", 0.0, 0.5, 0.5128], ["N", 0.1667, 0.8333, 0.5128], ["N", 0.0, 0.0, 0.5128], ["N", 0.1667, 0.3333, 0.5128], ["N", 0.3333, 0.6667, 0.5128], ["N", 0.3333, 0.1667, 0.5128], ["N", 0.5, 0.5, 0.5128], ["N", 0.6667, 0.8333, 0.5128], ["N", 0.5, 0.0, 0.5128], ["N", 0.6667, 0.3333, 0.5128], ["N", 0.8333, 0.6667, 0.5128], ["N", 0.8333, 0.1667, 0.5128], ["Ga", 0.0, 0.5, 0.4723], ["Ga", 0.1667, 0.8333, 0.4723], ["Ga", 0.0, 0.0, 0.4723], ["Ga", 0.1667, 0.3333, 0.4723], ["Ga", 0.3333, 0.6667, 0.4723], ["Ga", 0.3333, 0.1667, 0.4723], ["Ga", 0.5, 0.5, 0.4723], ["Ga", 0.6667, 0.8333, 0.4723], ["Ga", 0.5, 0.0, 0.4723], ["Ga", 0.6667, 0.3333, 0.4723], ["Ga", 0.8333, 0.6667, 0.4723], ["Ga", 0.8333, 0.1667, 0.4723], ["N", 0.1667, 0.6667, 0.4591], ["N", 0.3333, 1.0, 0.4591], ["N", 0.1667, 0.1667, 0.4591], ["N", 0.3333, 0.5, 0.4591], ["N", 0.5, 0.8333, 0.4591], ["N", 0.5, 0.3333, 0.4591], ["N", 0.6667, 0.6667, 0.4591], ["N", 0.8333, 1.0, 0.4591], ["N", 0.6667, 0.1667, 0.4591], ["N", 0.8333, 0.5, 0.4591], ["N", 0.0, 0.8333, 0.4591], ["N", 1.0, 0.3333, 0.4591], ["Ga", 0.1667, 0.6667, 0.4187], ["Ga", 0.3333, 1.0, 0.4187], ["Ga", 0.1667, 0.1667, 0.4187], ["Ga", 0.3333, 0.5, 0.4187], ["Ga", 0.5, 0.8333, 0.4187], ["Ga", 0.5, 0.3333, 0.4187], ["Ga", 0.6667, 0.6667, 0.4187], ["Ga", 0.8333, 1.0, 0.4187], ["Ga", 0.6667, 0.1667, 0.4187], ["Ga", 0.8333, 0.5, 0.4187], ["Ga", 0.0, 0.8333, 0.4187], ["Ga", 1.0, 0.3333, 0.4187], ["N", 0.0, 0.5, 0.4054], ["N", 0.1667, 0.8333, 0.4054], ["N", 0.0, 0.0, 0.4054], ["N", 0.1667, 0.3333, 0.4054], ["N", 0.3333, 0.6667, 0.4054], ["N", 0.3333, 0.1667, 0.4054], ["N", 0.5, 0.5, 0.4054], ["N", 0.6667, 0.8333, 0.4054], ["N", 0.5, 0.0, 0.4054], ["N", 0.6667, 0.3333, 0.4054], ["N", 0.8333, 0.6667, 0.4054], ["N", 0.8333, 0.1667, 0.4054], ["Ga", 0.0, 0.5, 0.365], ["Ga", 0.1667, 0.8333, 0.365], ["Ga", 0.0, 0.0, 0.365], ["Ga", 0.1667, 0.3333, 0.365], ["Ga", 0.3333, 0.6667, 0.365], ["Ga", 0.3333, 0.1667, 0.365], ["Ga", 0.5, 0.5, 0.365], ["Ga", 0.6667, 0.8333, 0.365], ["Ga", 0.5, 0.0, 0.365], ["Ga", 0.6667, 0.3333, 0.365], ["Ga", 0.8333, 0.6667, 0.365], ["Ga", 0.8333, 0.1667, 0.365], ["N", 0.1667, 0.6667, 0.3518], ["N", 0.3333, 1.0, 0.3518], ["N", 0.1667, 0.1667, 0.3518], ["N", 0.3333, 0.5, 0.3518], ["N", 0.5, 0.8333, 0.3518], ["N", 0.5, 0.3333, 0.3518], ["N", 0.6667, 0.6667, 0.3518], ["N", 0.8333, 1.0, 0.3518], ["N", 0.6667, 0.1667, 0.3518], ["N", 0.8333, 0.5, 0.3518], ["N", 0.0, 0.8333, 0.3518], ["N", 1.0, 0.3333, 0.3518], ["H", 0.3333, 1.0, 0.3307], ["H", 0.1667, 0.1667, 0.3307], ["H", 0.3333, 0.5, 0.3307], ["H", 0.5, 0.8333, 0.3307], ["H", 0.6667, 0.6667, 0.3307], ["H", 0.6667, 0.1667, 0.3307], ["H", 0.8333, 0.5, 0.3307], ["H", 0.0, 0.8333, 0.3307], ["H", 1.0, 0.3333, 0.3307], ["Ga", 0.0072, 0.5024, 0.9995], ["Ga", 0.1655, 0.8378, 0.0007], ["Ga", 0.9987, 0.0012, 0.0077], ["Ga", 0.1637, 0.3209, 0.9985], ["Ga", 0.3299, 0.6622, 0.9999], ["Ga", 0.3583, 0.1717, 0.9984], ["Ga", 0.4997, 0.5085, 0.0], ["Ga", 0.6769, 0.834, 0.9978], ["Ga", 0.4969, 0.9868, 0.0022], ["Ga", 0.6745, 0.3251, 0.9995], ["Ga", 0.8288, 0.6553, 0.0013], ["Ga", 0.822, 0.1837, 0.9972], ["N", 0.1681, 0.6714, 0.0134], ["N", 0.3348, 0.9981, 0.0138], ["N", 0.1769, 0.1612, 0.0125], ["N", 0.325, 0.4923, 0.013], ["N", 0.5037, 0.8223, 0.013], ["N", 0.5129, 0.3438, 0.0124], ["N", 0.6698, 0.6687, 0.0136], ["N", 0.8343, 0.012, 0.011], ["N", 0.6563, 0.156, 0.016], ["N", 0.8379, 0.494, 0.0141], ["N", 0.9937, 0.8297, 0.0136], ["N", 0.0006, 0.3309, 0.0117], ["Ga", 0.1668, 0.6668, 0.0537], ["Ga", 0.3339, 0.0003, 0.0539], ["Ga", 0.1707, 0.1685, 0.054], ["Ga", 0.3323, 0.4992, 0.0534], ["Ga", 0.5004, 0.8313, 0.0535], ["Ga", 0.5026, 0.3353, 0.0531], ["Ga", 0.6667, 0.667, 0.0537], ["Ga", 0.8302, 0.0016, 0.0536], ["Ga", 0.6657, 0.1658, 0.0549], ["Ga", 0.8338, 0.4984, 0.0539], ["Ga", 0.9993, 0.8308, 0.0547], ["Ga", 0.9998, 0.3329, 0.0528], ["N", 0.0, 0.5, 0.0669], ["N", 0.1667, 0.8333, 0.0669], ["N", 0.0, 0.0, 0.0669], ["N", 0.1667, 0.3333, 0.0669], ["N", 0.3333, 0.6667, 0.0669], ["N", 0.3333, 0.1667, 0.0669], ["N", 0.5, 0.5, 0.0669], ["N", 0.6667, 0.8333, 0.0669], ["N", 0.5, 0.0, 0.0669], ["N", 0.6667, 0.3333, 0.0669], ["N", 0.8333, 0.6667, 0.0669], ["N", 0.8333, 0.1667, 0.0669], ["Ga", 0.0, 0.5, 0.1073], ["Ga", 0.1667, 0.8333, 0.1073], ["Ga", 0.0, 0.0, 0.1073], ["Ga", 0.1667, 0.3333, 0.1073], ["Ga", 0.3333, 0.6667, 0.1073], ["Ga", 0.3333, 0.1667, 0.1073], ["Ga", 0.5, 0.5, 0.1073], ["Ga", 0.6667, 0.8333, 0.1073], ["Ga", 0.5, 0.0, 0.1073], ["Ga", 0.6667, 0.3333, 0.1073], ["Ga", 0.8333, 0.6667, 0.1073], ["Ga", 0.8333, 0.1667, 0.1073], ["N", 0.1667, 0.6667, 0.1205], ["N", 0.3333, 1.0, 0.1205], ["N", 0.1667, 0.1667, 0.1205], ["N", 0.3333, 0.5, 0.1205], ["N", 0.5, 0.8333, 0.1205], ["N", 0.5, 0.3333, 0.1205], ["N", 0.6667, 0.6667, 0.1205], ["N", 0.8333, 1.0, 0.1205], ["N", 0.6667, 0.1667, 0.1205], ["N", 0.8333, 0.5, 0.1205], ["N", 0.0, 0.8333, 0.1205], ["N", 1.0, 0.3333, 0.1205], ["Ga", 0.1667, 0.6667, 0.161], ["Ga", 0.3333, 1.0, 0.161], ["Ga", 0.1667, 0.1667, 0.161], ["Ga", 0.3333, 0.5, 0.161], ["Ga", 0.5, 0.8333, 0.161], ["Ga", 0.5, 0.3333, 0.161], ["Ga", 0.6667, 0.6667, 0.161], ["Ga", 0.8333, 1.0, 0.161], ["Ga", 0.6667, 0.1667, 0.161], ["Ga", 0.8333, 0.5, 0.161], ["Ga", 0.0, 0.8333, 0.161], ["Ga", 1.0, 0.3333, 0.161], ["N", 0.0, 0.5, 0.1742], ["N", 0.1667, 0.8333, 0.1742], ["N", 0.0, 0.0, 0.1742], ["N", 0.1667, 0.3333, 0.1742], ["N", 0.3333, 0.6667, 0.1742], ["N", 0.3333, 0.1667, 0.1742], ["N", 0.5, 0.5, 0.1742], ["N", 0.6667, 0.8333, 0.1742], ["N", 0.5, 0.0, 0.1742], ["N", 0.6667, 0.3333, 0.1742], ["N", 0.8333, 0.6667, 0.1742], ["N", 0.8333, 0.1667, 0.1742], ["Ga", 0.0, 0.5, 0.2146], ["Ga", 0.1667, 0.8333, 0.2146], ["Ga", 0.0, 0.0, 0.2146], ["Ga", 0.1667, 0.3333, 0.2146], ["Ga", 0.3333, 0.6667, 0.2146], ["Ga", 0.3333, 0.1667, 0.2146], ["Ga", 0.5, 0.5, 0.2146], ["Ga", 0.6667, 0.8333, 0.2146], ["Ga", 0.5, 0.0, 0.2146], ["Ga", 0.6667, 0.3333, 0.2146], ["Ga", 0.8333, 0.6667, 0.2146], ["Ga", 0.8333, 0.1667, 0.2146], ["N", 0.1667, 0.6667, 0.2278], ["N", 0.3333, 1.0, 0.2278], ["N", 0.1667, 0.1667, 0.2278], ["N", 0.3333, 0.5, 0.2278], ["N", 0.5, 0.8333, 0.2278], ["N", 0.5, 0.3333, 0.2278], ["N", 0.6667, 0.6667, 0.2278], ["N", 0.8333, 1.0, 0.2278], ["N", 0.6667, 0.1667, 0.2278], ["N", 0.8333, 0.5, 0.2278], ["N", 0.0, 0.8333, 0.2278], ["N", 1.0, 0.3333, 0.2278], ["H", 0.3333, 1.0, 0.2489], ["H", 0.1667, 0.1667, 0.2489], ["H", 0.3333, 0.5, 0.2489], ["H", 0.5, 0.8333, 0.2489], ["H", 0.6667, 0.6667, 0.2489], ["H", 0.6667, 0.1667, 0.2489], ["H", 0.8333, 0.5, 0.2489], ["H", 0.0, 0.8333, 0.2489], ["H", 1.0, 0.3333, 0.2489], ["O", 0.2918, 0.3492, 0.7716], ["Sc", 0.6163, 0.3049, 0.833], ["La", 0.7514, 0.6521, 0.6405], ["O", 0.6796, 0.4554, 0.7367], ["Sc", 0.7789, 0.1319, 0.7586], ["Sc", 0.4217, 0.4168, 0.8117], ["O", 0.4819, 0.5367, 0.9626], ["O", 0.0843, 0.2407, 0.6733], ["O", 0.3024, 0.6518, 0.7664], ["O", 0.3766, 0.3888, 0.9104], ["Sc", 0.7449, 0.5794, 0.7684], ["O", 0.0628, 0.5632, 0.8066], ["O", 0.0245, 0.1143, 0.7805], ["O", 0.0461, 0.7705, 0.6747], ["N", 0.8203, 0.1454, 0.6236], ["N", 0.1647, 0.0061, 0.6069], ["Sc", 0.7248, 0.8051, 0.8555], ["N", 0.187, 0.8252, 0.8469], ["La", 0.2182, 0.4503, 0.9311], ["O", 0.1543, 0.0816, 0.8355], ["Sc", 0.8361, 0.4676, 0.9436], ["O", 0.8314, 0.4167, 0.8466], ["O", 0.8623, 0.7294, 0.8691], ["La", 0.0329, 0.5487, 0.8804], ["La", 0.0108, 0.3245, 0.7084], ["Sc", 0.7495, 0.247, 0.6475], ["N", 0.8547, 0.8343, 0.813], ["La", 0.414, 0.1103, 0.6323], ["La", 0.3821, 0.9135, 0.8801], ["O", 0.5002, 0.9611, 0.9643], ["N", 0.5704, 0.813, 0.8306], ["La", 0.2239, 0.9897, 0.7023], ["O", 0.6931, 0.1986, 0.8001], ["O", 0.6888, 0.5464, 0.6811], ["Sc", 0.1605, 0.7079, 0.9412], ["O", 0.3988, 0.9201, 0.7955], ["La", 0.5557, 0.3051, 0.6947], ["O", 0.5464, 0.4372, 0.8469], ["Sc", 0.6123, 0.0207, 0.705], ["O", 0.9726, 0.9921, 0.9157], ["La", 0.4311, 0.5465, 0.7424], ["N", 0.562, 0.0971, 0.6678], ["O", 0.1488, 0.8597, 0.9629], ["Sc", 0.8853, 0.3599, 0.8087], ["La", 0.5413, 0.2439, 0.7648], ["N", 0.7502, 0.2693, 0.9658], ["Sc", 0.1135, 0.3256, 0.7899], ["O", 0.0843, 0.5671, 0.7198], ["La", 0.0752, 0.9443, 0.8736], ["Sc", 0.0809, 0.5743, 0.7623], ["O", 0.2607, 0.9956, 0.9048], ["Sc", 0.4403, 0.8795, 0.7528], ["O", 0.559, 0.5721, 0.7861], ["O", 0.1901, 0.9912, 0.7813], ["O", 0.9601, 0.6767, 0.765], ["O", 0.6559, 0.9476, 0.7785], ["La", 0.9001, 0.5896, 0.7043], ["Sc", 0.4959, 0.39, 0.9424], ["N", 0.2562, 0.6821, 0.9054], ["O", 0.6229, 0.706, 0.8945], ["Sc", 0.9846, 0.878, 0.7679], ["La", 0.1472, 0.7221, 0.6378], ["O", 0.4343, 0.2356, 0.8077], ["La", 0.3054, 0.6829, 0.8168], ["O", 0.9705, 0.2453, 0.8214], ["N", 0.8173, 0.0918, 0.7186], ["O", 0.7147, 0.8389, 0.9598], ["O", 0.6383, 0.3, 0.6205], ["La", 0.518, 0.7919, 0.936], ["N", 0.3858, 0.8635, 0.6115], ["Sc", 0.5524, 0.4933, 0.8866], ["O", 0.7699, 0.7689, 0.7549], ["La", 0.5301, 0.8186, 0.6436], ["O", 0.3104, 0.6648, 0.9617], ["N", 0.5245, 0.6064, 0.6227], ["N", 0.6656, 0.4578, 0.9167], ["O", 0.2731, 0.4592, 0.8197], ["Sc", 0.2044, 0.1468, 0.756], ["La", 0.8133, 0.7309, 0.9247], ["Sc", 0.2982, 0.6839, 0.7031], ["O", 0.2976, 0.8536, 0.7235], ["O", 0.6131, 0.0301, 0.9121], ["La", 0.8592, 0.116, 0.9016], ["O", 0.1469, 0.2684, 0.9614], ["La", 0.1842, 0.069, 0.9423], ["O", 0.7852, 0.8641, 0.6591], ["Sc", 0.2895, 0.0162, 0.8172], ["O", 0.8078, 0.607, 0.9645], ["N", 0.0471, 0.9731, 0.7301], ["Sc", 0.5824, 0.0007, 0.8149], ["Sc", 0.5675, 0.1332, 0.944], ["O", 0.1749, 0.3132, 0.6183], ["O", 0.5044, 0.0906, 0.8442], ["N", 0.9352, 0.6205, 0.6114], ["La", 0.3057, 0.4284, 0.6564], ["O", 0.8701, 0.0041, 0.8619], ["N", 0.3024, 0.6646, 0.6612], ["Sc", 0.9741, 0.0596, 0.8213], ["O", 0.7361, 0.4558, 0.7994], ["O", 0.0297, 0.5216, 0.9611], ["La", 0.9881, 0.0946, 0.6389], ["O", 0.2808, 0.4833, 0.7076], ["Sc", 0.6717, 0.7886, 0.7936], ["La", 0.8093, 0.8848, 0.7106], ["O", 0.8447, 0.3771, 0.6823], ["N", 0.5861, 0.0928, 0.7412], ["O", 0.007, 0.3523, 0.9034], ["N", 0.4171, 0.1906, 0.9599], ["O", 0.3681, 0.2288, 0.6643], ["N", 0.9698, 0.3554, 0.7653], ["La", 0.9243, 0.6645, 0.8261], ["N", 0.3706, 0.2015, 0.7291], ["O", 0.9773, 0.6364, 0.9176], ["N", 0.518, 0.7997, 0.7172]]}, "structure_after_r2scan": {"lattice_angstrom": [[9.567, 5.524, 0.0], [-9.567, 5.524, 0.0], [0.0, 0.0, 48.406]], "sites_fractional": [["Ga", 0.9859, 0.5135, 0.581], ["Ga", 0.1695, 0.8568, 0.5805], ["Ga", 0.02, 0.0003, 0.5779], ["Ga", 0.1646, 0.3421, 0.5809], ["Ga", 0.3384, 0.6905, 0.5811], ["Ga", 0.3091, 0.1578, 0.5776], ["Ga", 0.499, 0.518, 0.5859], ["Ga", 0.6753, 0.8301, 0.574], ["Ga", 0.4893, 0.9827, 0.5792], ["Ga", 0.6544, 0.3244, 0.5814], ["Ga", 0.847, 0.657, 0.5781], ["Ga", 0.8291, 0.1682, 0.5849], ["N", 0.1644, 0.677, 0.5681], ["N", 0.3394, 0.0078, 0.5641], ["N", 0.1604, 0.1788, 0.5635], ["N", 0.3326, 0.5137, 0.5688], ["N", 0.5112, 0.8325, 0.5641], ["N", 0.4873, 0.335, 0.5708], ["N", 0.6753, 0.6625, 0.5671], ["N", 0.8433, 0.0033, 0.5691], ["N", 0.6589, 0.1578, 0.5684], ["N", 0.8149, 0.4813, 0.5637], ["N", 0.9967, 0.8289, 0.5635], ["N", 0.9944, 0.3422, 0.5695], ["Ga", 0.166, 0.6678, 0.5271], ["Ga", 0.3341, 0.0007, 0.525], ["Ga", 0.1664, 0.1689, 0.5246], ["Ga", 0.3335, 0.5019, 0.5277], ["Ga", 0.5, 0.8331, 0.5245], ["Ga", 0.4987, 0.3343, 0.528], ["Ga", 0.6676, 0.6637, 0.5261], ["Ga", 0.8366, 0.0029, 0.5266], ["Ga", 0.6659, 0.1659, 0.5274], ["Ga", 0.8313, 0.497, 0.5249], ["Ga", 0.9997, 0.8325, 0.5246], ["Ga", 0.9992, 0.3349, 0.528], ["N", 0.0, 0.5, 0.5128], ["N", 0.1667, 0.8333, 0.5128], ["N", 0.0, 0.0, 0.5128], ["N", 0.1667, 0.3333, 0.5128], ["N", 0.3333, 0.6667, 0.5128], ["N", 0.3333, 0.1667, 0.5128], ["N", 0.5, 0.5, 0.5128], ["N", 0.6667, 0.8333, 0.5128], ["N", 0.5, 0.0, 0.5128], ["N", 0.6667, 0.3333, 0.5128], ["N", 0.8333, 0.6667, 0.5128], ["N", 0.8333, 0.1667, 0.5128], ["Ga", 0.0, 0.5, 0.4723], ["Ga", 0.1667, 0.8333, 0.4723], ["Ga", 0.0, 0.0, 0.4723], ["Ga", 0.1667, 0.3333, 0.4723], ["Ga", 0.3333, 0.6667, 0.4723], ["Ga", 0.3333, 0.1667, 0.4723], ["Ga", 0.5, 0.5, 0.4723], ["Ga", 0.6667, 0.8333, 0.4723], ["Ga", 0.5, 0.0, 0.4723], ["Ga", 0.6667, 0.3333, 0.4723], ["Ga", 0.8333, 0.6667, 0.4723], ["Ga", 0.8333, 0.1667, 0.4723], ["N", 0.1667, 0.6667, 0.4591], ["N", 0.3333, 1.0, 0.4591], ["N", 0.1667, 0.1667, 0.4591], ["N", 0.3333, 0.5, 0.4591], ["N", 0.5, 0.8333, 0.4591], ["N", 0.5, 0.3333, 0.4591], ["N", 0.6667, 0.6667, 0.4591], ["N", 0.8333, 1.0, 0.4591], ["N", 0.6667, 0.1667, 0.4591], ["N", 0.8333, 0.5, 0.4591], ["N", 0.0, 0.8333, 0.4591], ["N", 1.0, 0.3333, 0.4591], ["Ga", 0.1667, 0.6667, 0.4187], ["Ga", 0.3333, 1.0, 0.4187], ["Ga", 0.1667, 0.1667, 0.4187], ["Ga", 0.3333, 0.5, 0.4187], ["Ga", 0.5, 0.8333, 0.4187], ["Ga", 0.5, 0.3333, 0.4187], ["Ga", 0.6667, 0.6667, 0.4187], ["Ga", 0.8333, 1.0, 0.4187], ["Ga", 0.6667, 0.1667, 0.4187], ["Ga", 0.8333, 0.5, 0.4187], ["Ga", 0.0, 0.8333, 0.4187], ["Ga", 1.0, 0.3333, 0.4187], ["N", 0.0, 0.5, 0.4054], ["N", 0.1667, 0.8333, 0.4054], ["N", 0.0, 0.0, 0.4054], ["N", 0.1667, 0.3333, 0.4054], ["N", 0.3333, 0.6667, 0.4054], ["N", 0.3333, 0.1667, 0.4054], ["N", 0.5, 0.5, 0.4054], ["N", 0.6667, 0.8333, 0.4054], ["N", 0.5, 0.0, 0.4054], ["N", 0.6667, 0.3333, 0.4054], ["N", 0.8333, 0.6667, 0.4054], ["N", 0.8333, 0.1667, 0.4054], ["Ga", 0.0, 0.5, 0.365], ["Ga", 0.1667, 0.8333, 0.365], ["Ga", 0.0, 0.0, 0.365], ["Ga", 0.1667, 0.3333, 0.365], ["Ga", 0.3333, 0.6667, 0.365], ["Ga", 0.3333, 0.1667, 0.365], ["Ga", 0.5, 0.5, 0.365], ["Ga", 0.6667, 0.8333, 0.365], ["Ga", 0.5, 0.0, 0.365], ["Ga", 0.6667, 0.3333, 0.365], ["Ga", 0.8333, 0.6667, 0.365], ["Ga", 0.8333, 0.1667, 0.365], ["N", 0.1667, 0.6667, 0.3518], ["N", 0.3333, 1.0, 0.3518], ["N", 0.1667, 0.1667, 0.3518], ["N", 0.3333, 0.5, 0.3518], ["N", 0.5, 0.8333, 0.3518], ["N", 0.5, 0.3333, 0.3518], ["N", 0.6667, 0.6667, 0.3518], ["N", 0.8333, 1.0, 0.3518], ["N", 0.6667, 0.1667, 0.3518], ["N", 0.8333, 0.5, 0.3518], ["N", 0.0, 0.8333, 0.3518], ["N", 1.0, 0.3333, 0.3518], ["H", 0.3333, 1.0, 0.3307], ["H", 0.1667, 0.1667, 0.3307], ["H", 0.3333, 0.5, 0.3307], ["H", 0.5, 0.8333, 0.3307], ["H", 0.6667, 0.6667, 0.3307], ["H", 0.6667, 0.1667, 0.3307], ["H", 0.8333, 0.5, 0.3307], ["H", 0.0, 0.8333, 0.3307], ["H", 1.0, 0.3333, 0.3307], ["Ga", 0.0082, 0.5032, 0.9994], ["Ga", 0.1662, 0.8392, 0.0002], ["Ga", 0.9993, 0.0018, 0.007], ["Ga", 0.1639, 0.3212, 0.9984], ["Ga", 0.3304, 0.6632, 0.9997], ["Ga", 0.3589, 0.172, 0.9981], ["Ga", 0.4995, 0.5096, 0.9998], ["Ga", 0.6774, 0.8348, 0.9977], ["Ga", 0.4978, 0.9881, 0.0018], ["Ga", 0.6752, 0.3247, 0.9993], ["Ga", 0.8277, 0.6544, 0.0007], ["Ga", 0.8229, 0.1849, 0.9968], ["N", 0.169, 0.6731, 0.0133], ["N", 0.3355, 0.9986, 0.0137], ["N", 0.1774, 0.1617, 0.0126], ["N", 0.3253, 0.4933, 0.013], ["N", 0.5043, 0.8233, 0.013], ["N", 0.5134, 0.3447, 0.0123], ["N", 0.67, 0.6692, 0.0136], ["N", 0.835, 0.0121, 0.0111], ["N", 0.657, 0.156, 0.016], ["N", 0.8386, 0.4947, 0.014], ["N", 0.9934, 0.8296, 0.0133], ["N", 0.0014, 0.3317, 0.0119], ["Ga", 0.1669, 0.6672, 0.0534], ["Ga", 0.334, 0.0004, 0.0536], ["Ga", 0.1707, 0.1684, 0.0538], ["Ga", 0.3321, 0.4993, 0.0532], ["Ga", 0.5005, 0.8315, 0.0532], ["Ga", 0.5028, 0.3356, 0.0529], ["Ga", 0.6667, 0.6671, 0.0535], ["Ga", 0.8304, 0.002, 0.0532], ["Ga", 0.6656, 0.1657, 0.0547], ["Ga", 0.8338, 0.4985, 0.0537], ["Ga", 0.9991, 0.8308, 0.0542], ["Ga", 0.9998, 0.3329, 0.0527], ["N", 0.0, 0.5, 0.0669], ["N", 0.1667, 0.8333, 0.0669], ["N", 0.0, 0.0, 0.0669], ["N", 0.1667, 0.3333, 0.0669], ["N", 0.3333, 0.6667, 0.0669], ["N", 0.3333, 0.1667, 0.0669], ["N", 0.5, 0.5, 0.0669], ["N", 0.6667, 0.8333, 0.0669], ["N", 0.5, 0.0, 0.0669], ["N", 0.6667, 0.3333, 0.0669], ["N", 0.8333, 0.6667, 0.0669], ["N", 0.8333, 0.1667, 0.0669], ["Ga", 0.0, 0.5, 0.1073], ["Ga", 0.1667, 0.8333, 0.1073], ["Ga", 0.0, 0.0, 0.1073], ["Ga", 0.1667, 0.3333, 0.1073], ["Ga", 0.3333, 0.6667, 0.1073], ["Ga", 0.3333, 0.1667, 0.1073], ["Ga", 0.5, 0.5, 0.1073], ["Ga", 0.6667, 0.8333, 0.1073], ["Ga", 0.5, 0.0, 0.1073], ["Ga", 0.6667, 0.3333, 0.1073], ["Ga", 0.8333, 0.6667, 0.1073], ["Ga", 0.8333, 0.1667, 0.1073], ["N", 0.1667, 0.6667, 0.1205], ["N", 0.3333, 1.0, 0.1205], ["N", 0.1667, 0.1667, 0.1205], ["N", 0.3333, 0.5, 0.1205], ["N", 0.5, 0.8333, 0.1205], ["N", 0.5, 0.3333, 0.1205], ["N", 0.6667, 0.6667, 0.1205], ["N", 0.8333, 1.0, 0.1205], ["N", 0.6667, 0.1667, 0.1205], ["N", 0.8333, 0.5, 0.1205], ["N", 0.0, 0.8333, 0.1205], ["N", 1.0, 0.3333, 0.1205], ["Ga", 0.1667, 0.6667, 0.161], ["Ga", 0.3333, 1.0, 0.161], ["Ga", 0.1667, 0.1667, 0.161], ["Ga", 0.3333, 0.5, 0.161], ["Ga", 0.5, 0.8333, 0.161], ["Ga", 0.5, 0.3333, 0.161], ["Ga", 0.6667, 0.6667, 0.161], ["Ga", 0.8333, 1.0, 0.161], ["Ga", 0.6667, 0.1667, 0.161], ["Ga", 0.8333, 0.5, 0.161], ["Ga", 0.0, 0.8333, 0.161], ["Ga", 1.0, 0.3333, 0.161], ["N", 0.0, 0.5, 0.1742], ["N", 0.1667, 0.8333, 0.1742], ["N", 0.0, 0.0, 0.1742], ["N", 0.1667, 0.3333, 0.1742], ["N", 0.3333, 0.6667, 0.1742], ["N", 0.3333, 0.1667, 0.1742], ["N", 0.5, 0.5, 0.1742], ["N", 0.6667, 0.8333, 0.1742], ["N", 0.5, 0.0, 0.1742], ["N", 0.6667, 0.3333, 0.1742], ["N", 0.8333, 0.6667, 0.1742], ["N", 0.8333, 0.1667, 0.1742], ["Ga", 0.0, 0.5, 0.2146], ["Ga", 0.1667, 0.8333, 0.2146], ["Ga", 0.0, 0.0, 0.2146], ["Ga", 0.1667, 0.3333, 0.2146], ["Ga", 0.3333, 0.6667, 0.2146], ["Ga", 0.3333, 0.1667, 0.2146], ["Ga", 0.5, 0.5, 0.2146], ["Ga", 0.6667, 0.8333, 0.2146], ["Ga", 0.5, 0.0, 0.2146], ["Ga", 0.6667, 0.3333, 0.2146], ["Ga", 0.8333, 0.6667, 0.2146], ["Ga", 0.8333, 0.1667, 0.2146], ["N", 0.1667, 0.6667, 0.2278], ["N", 0.3333, 1.0, 0.2278], ["N", 0.1667, 0.1667, 0.2278], ["N", 0.3333, 0.5, 0.2278], ["N", 0.5, 0.8333, 0.2278], ["N", 0.5, 0.3333, 0.2278], ["N", 0.6667, 0.6667, 0.2278], ["N", 0.8333, 1.0, 0.2278], ["N", 0.6667, 0.1667, 0.2278], ["N", 0.8333, 0.5, 0.2278], ["N", 0.0, 0.8333, 0.2278], ["N", 1.0, 0.3333, 0.2278], ["H", 0.3333, 1.0, 0.2489], ["H", 0.1667, 0.1667, 0.2489], ["H", 0.3333, 0.5, 0.2489], ["H", 0.5, 0.8333, 0.2489], ["H", 0.6667, 0.6667, 0.2489], ["H", 0.6667, 0.1667, 0.2489], ["H", 0.8333, 0.5, 0.2489], ["H", 0.0, 0.8333, 0.2489], ["H", 1.0, 0.3333, 0.2489], ["O", 0.2892, 0.3282, 0.7724], ["Sc", 0.6173, 0.2936, 0.8339], ["La", 0.7554, 0.6458, 0.6423], ["O", 0.6533, 0.4374, 0.7388], ["Sc", 0.775, 0.1216, 0.7587], ["Sc", 0.414, 0.3987, 0.8125], ["O", 0.4819, 0.537, 0.9624], ["O", 0.0826, 0.2409, 0.673], ["O", 0.3013, 0.6437, 0.7666], ["O", 0.378, 0.3787, 0.9115], ["Sc", 0.7354, 0.5614, 0.7698], ["O", 0.0593, 0.5553, 0.8063], ["O", 0.0127, 0.0953, 0.779], ["O", 0.0368, 0.7568, 0.6735], ["N", 0.8181, 0.1461, 0.6235], ["N", 0.1647, 0.0084, 0.6065], ["Sc", 0.7201, 0.7902, 0.8548], ["N", 0.1886, 0.8212, 0.8465], ["La", 0.2222, 0.4501, 0.9305], ["O", 0.1444, 0.0672, 0.8335], ["Sc", 0.8373, 0.4647, 0.9431], ["O", 0.8325, 0.4031, 0.8473], ["O", 0.8613, 0.7179, 0.8693], ["La", 0.0294, 0.5436, 0.8803], ["La", 0.0033, 0.3193, 0.7082], ["Sc", 0.7476, 0.2481, 0.648], ["N", 0.8461, 0.8162, 0.8126], ["La", 0.4131, 0.1067, 0.6332], ["La", 0.3834, 0.9102, 0.8793], ["O", 0.5022, 0.9641, 0.9642], ["N", 0.567, 0.8003, 0.8301], ["La", 0.2187, 0.9757, 0.7015], ["O", 0.6937, 0.1869, 0.7985], ["O", 0.6888, 0.5535, 0.684], ["Sc", 0.1606, 0.7071, 0.941], ["O", 0.3996, 0.9161, 0.7954], ["La", 0.5517, 0.3027, 0.6957], ["O", 0.5435, 0.4244, 0.8477], ["Sc", 0.6047, 0.0136, 0.7049], ["O", 0.9742, 0.9881, 0.9153], ["La", 0.4318, 0.5244, 0.7422], ["N", 0.5611, 0.1022, 0.6683], ["O", 0.1506, 0.862, 0.9626], ["Sc", 0.8831, 0.3497, 0.8082], ["La", 0.5225, 0.2194, 0.7654], ["N", 0.7521, 0.2689, 0.9661], ["Sc", 0.1089, 0.3092, 0.7896], ["O", 0.0847, 0.5615, 0.72], ["La", 0.0729, 0.9365, 0.8723], ["Sc", 0.081, 0.5647, 0.7624], ["O", 0.263, 0.9964, 0.9034], ["Sc", 0.4404, 0.8665, 0.7532], ["O", 0.5519, 0.555, 0.7875], ["O", 0.1845, 0.978, 0.7798], ["O", 0.95, 0.6578, 0.7627], ["O", 0.6521, 0.9336, 0.7779], ["La", 0.9021, 0.5939, 0.707], ["Sc", 0.5027, 0.3909, 0.9434], ["N", 0.2547, 0.6768, 0.9057], ["O", 0.6229, 0.6933, 0.895], ["Sc", 0.9751, 0.8601, 0.7667], ["La", 0.1422, 0.703, 0.6389], ["O", 0.4309, 0.218, 0.8098], ["La", 0.3037, 0.671, 0.8169], ["O", 0.9642, 0.2297, 0.8205], ["N", 0.81, 0.0834, 0.7174], ["O", 0.7133, 0.8387, 0.96], ["O", 0.6393, 0.3001, 0.6203], ["La", 0.5188, 0.7924, 0.9359], ["N", 0.3814, 0.8563, 0.611], ["Sc", 0.5525, 0.4804, 0.887], ["O", 0.7596, 0.7497, 0.755], ["La", 0.5288, 0.8089, 0.6434], ["O", 0.3117, 0.6663, 0.9617], ["N", 0.531, 0.607, 0.6217], ["N", 0.6655, 0.4417, 0.9169], ["O", 0.2661, 0.4448, 0.8195], ["Sc", 0.1909, 0.1296, 0.7543], ["La", 0.8159, 0.7316, 0.9243], ["Sc", 0.3016, 0.6735, 0.7038], ["O", 0.3025, 0.8467, 0.7228], ["O", 0.6165, 0.0265, 0.9125], ["La", 0.8585, 0.1115, 0.8998], ["O", 0.1489, 0.2698, 0.9615], ["La", 0.1922, 0.0736, 0.9403], ["O", 0.783, 0.8586, 0.658], ["Sc", 0.2808, 0.0021, 0.8157], ["O", 0.8007, 0.601, 0.9643], ["N", 0.0368, 0.9499, 0.7288], ["Sc", 0.584, 0.9913, 0.8148], ["Sc", 0.5715, 0.1346, 0.9434], ["O", 0.171, 0.3132, 0.618], ["O", 0.5227, 0.0835, 0.8458], ["N", 0.9368, 0.6211, 0.6107], ["La", 0.3042, 0.4209, 0.6567], ["O", 0.8639, 0.9902, 0.8611], ["N", 0.3058, 0.657, 0.6615], ["Sc", 0.9628, 0.0427, 0.82], ["O", 0.7352, 0.4426, 0.8007], ["O", 0.0302, 0.5216, 0.9614], ["La", 0.9824, 0.0909, 0.6395], ["O", 0.2815, 0.4739, 0.7079], ["Sc", 0.6635, 0.7726, 0.7931], ["La", 0.7914, 0.8675, 0.7104], ["O", 0.8449, 0.3816, 0.6818], ["N", 0.5827, 0.0823, 0.7416], ["O", 0.0083, 0.3489, 0.9037], ["N", 0.4219, 0.1913, 0.9602], ["O", 0.3735, 0.237, 0.6632], ["N", 0.9708, 0.3453, 0.765], ["La", 0.9218, 0.6528, 0.8263], ["N", 0.3578, 0.185, 0.7278], ["O", 0.977, 0.6359, 0.918], ["N", 0.5205, 0.7911, 0.7169]]}, "definitions": "The barrier for holes is the channel's valence edge less the insulator's, and that for electrons is the insulator's conduction edge less the channel's. By our own rule, the glass's valence edge passes over one filled level for every 20 anions, which in oxides usually puts it 0.2 to 0.7 eV under the highest, and with nitrogen can put it further. Its conduction edge passes over up to as many empty levels that are spread over fewer than ten atoms.", "run_times": ["r²SCAN and HSE06 on the channel's crystal (4 atoms): 11 s on 16 vCPUs (Intel Xeon).", "melt, quench and vibrations of the glass with PET-MAD, 6 runs (97 atoms): 1,672 to 2,139 s each on 4 vCPUs (AMD EPYC).", "r²SCAN relaxation of the glass in the DFT code, 6 runs (97 atoms): 268 to 889 s each on 16 vCPUs (AMD EPYC).", "levels of the glass in the DFT code, once with HSE06 and twice with dielectric-dependent PBE0, 6 runs (97 atoms): 283 to 752 s each on 16 vCPUs (AMD EPYC).", "melt and quench of the insulator on the channel with PET-MAD, 10 runs (282 atoms): 1,044 to 1,842 s each on 16 vCPUs (AMD EPYC, Intel Xeon).", "r²SCAN relaxation of the stack in the DFT code, 10 runs (372 atoms): 539 to 1,372 s each on 16 vCPUs (AMD EPYC, Intel Xeon)."]}